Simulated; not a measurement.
{"formula": "SnCO3", "space_group": "Pnma", "property": "band gap under pressure", "method": {"name": "r²SCAN+rVV10, from cells of slightly less and more volume with the shape and atoms relaxed, at 0 K", "program": "dft", "known_error": "In our tests of r²SCAN on nine mostly stiff crystals without moments, the gap's dE/d ln V was on average 1.0 eV from the measured one and its dE/dP 7 meV per GPa, though a soft crystal's error per GPa can be many times that."}, "notes": ["Its molecules, chains or layers are only weakly bound to one another, so the modulus, and any slope per GPa, is rough.", "The slopes leave out spin–orbit coupling, which can change them.", "The remaining notes are on the crystal's structure and ground state.", "The gap in r²SCAN+rVV10 is typically 20 to 30% too narrow, by our tests."], "caution": "Some of these results are doubtful; see the notes after them.", "structure": {"cell": {"a": 5.903, "b": 5.136, "c": 9.011}, "sites": [["Sn", "4c", 0.2492, 0.25, 0.0744], ["C", "4c", 0.3915, 0.25, 0.6705], ["O", "4c", 0.3975, 0.25, 0.5255], ["O", "8d", 0.116, 0.5322, 0.2392]], "relaxed_in": "r²SCAN+rVV10", "starting_structure": "a guess, made by putting other elements into another crystal's structure, and relaxing or resizing it with learned potentials"}, "values": {"gap_slope_with_pressure_meV_per_GPa": -117, "gap_slope_with_log_volume_eV": 2.47, "least_direct_gap_slope_with_log_volume_eV": 2.87, "hydrostatic_bulk_modulus_GPa": 21.0}, "ground_state": {"method": "r²SCAN+rVV10", "program": "dft", "energy_above_hull_meV_per_atom": 174, "band_gap_eV": 4.02, "band_gap_with_spin_orbit_eV": 4.0, "magnetic_order": "none"}, "notes_on_the_results": {"notes": ["With 2% less and more volume (steps of 0.02 in ln V), and the shape and atoms relaxed, the pressure changes by +0.46 and −0.38 GPa, which is a bulk modulus of 21.0 GPa. Each 1% of volume changes a by 0.46%, b by 0.11% and c by 0.43%.", "The r²SCAN+rVV10 gap changes by −51 meV when squeezed and by +48 meV when stretched, so dE/d ln V is 2.47 eV and dE/dP is −117.5 meV per GPa.", "The least direct gap changes by −60 meV when squeezed and by +55 meV when stretched, so its dE/d ln V is 2.87 eV and its dE/dP is −136.4 meV per GPa.", "In this method a strain lowers the structure's energy, so it is mechanically unstable, and these results are for it with its symmetry kept.", "The remaining notes are on the crystal's structure and ground state.", "Learned potentials relaxed some other structures of this formula and put them higher, and DFT didn't calculate them, so one may still be lower."]}, "run_times": {"this_property": ["r²SCAN+rVV10 relaxation in a fixed cell, 8 runs (20 atoms, 150 k-points): from 7 s (1 step) to 24 s (7 steps) on 16 vCPUs (AMD EPYC), summing to 1.8 min.", "r²SCAN+rVV10 single point with band energies, 3 runs (20 atoms, 36 k-points): from 8 s (bands at 63 k-points) to 11 s (bands at 47 k-points) on 16 vCPUs (AMD EPYC), summing to 27 s.", "Together these used 36 vCPU-minutes."]}}